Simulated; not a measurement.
{"formula": "Li3P7", "space_group": "P2_12_12_1", "property": "Seebeck coefficient against doping and temperature", "of": {"carriers": "electrons"}, "method": {"name": "Boltzmann equation at a constant relaxation time, on HSE06's bands with spin–orbit coupling, as our own script fitted them to its levels and r²SCAN's", "program": "The DFT code and BoltzTraP2 26.3.1", "known_error": "In our only tests with gaps over 1 eV in r²SCAN, on three oxides and TiCoSb, whose gaps reach 2.2 eV, it fell short of all 14 measured coefficients, typically by a third. Our checks add no k-points between the lines that a note describes, so a value can occasionally be off by several times what they show, above all where many bands cross near an edge, as in a supercell."}, "notes": ["Each mass is that of one parabolic band with as many electrons and the same conductivity or Seebeck coefficient.", "The values without an axis are for grains of all orientations side by side.", "While one sign of carrier conducts, the coefficient depends on how the relaxation time changes with energy, and not on its length. The second set of values has scattering in proportion to the density of states, which in doped crystals missed measurements by more, nearly always falling short, and sometimes had the wrong sign.", "The highest power factor is sought among the dopings of 10¹⁷ to 10²¹ per cm³ that give the coefficient the carriers' own sign, and leave the Fermi level within 0.5 eV of the gap.", "Doping only moves the Fermi level in the static crystal's bands, which is crude at 10²¹ per cm³. Phonon drag and polarons are left out, and whether the crystal can be so doped or so heated isn't calculated.", "The remaining notes are on the crystal's structure and ground state.", "The gap in r²SCAN is typically 20 to 30% too narrow, by our tests."], "values": {"net_doping_per_cm3": [1e+18, 1e+19, 1e+20, 1e+21], "seebeck_coefficient_microvolt_per_K": {"300 K": [-628, -431, -245, -96], "600 K": [-726, -528, -332, -145], "900 K": [-766, -567, -370, -174]}, "seebeck_coefficient_with_scattering_by_density_of_states_microvolt_per_K": {"300 K": [-528, -332, -150, -39], "600 K": [-651, -453, -259, -97], "900 K": [-714, -516, -319, -137]}, "seebeck_coefficient_by_axis_microvolt_per_K": {"a": {"300 K": [-630, -433, -252, -121], "600 K": [-744, -546, -350, -162], "900 K": [-779, -581, -383, -185]}, "b": {"300 K": [-610, -413, -224, -65], "600 K": [-699, -500, -304, -117], "900 K": [-743, -544, -347, -154]}, "c": {"300 K": [-653, -456, -265, -98], "600 K": [-736, -538, -340, -149], "900 K": [-771, -573, -374, -177]}}, "conductivity_over_relaxation_time_1e18_per_ohm_m_s": {"300 K": [0.02, 0.2, 1.9, 14], "600 K": [0.014, 0.14, 1.4, 12], "900 K": [0.011, 0.11, 1.1, 9.2]}, "conductivity_over_relaxation_time_by_axis_1e18_per_ohm_m_s": {"a": {"300 K": [0.019, 0.19, 1.8, 15], "600 K": [0.015, 0.15, 1.5, 13], "900 K": [0.012, 0.12, 1.2, 11]}, "b": {"300 K": [0.025, 0.24, 2.3, 14], "600 K": [0.014, 0.14, 1.3, 9.8], "900 K": [0.0094, 0.094, 0.92, 7.4]}, "c": {"300 K": [0.017, 0.17, 1.7, 14], "600 K": [0.013, 0.13, 1.3, 11], "900 K": [0.01, 0.1, 1.0, 9.2]}}, "fermi_level_above_the_conduction_band_bottom_eV": {"300 K": [-0.12, -0.06, 0.01, 0.1], "600 K": [-0.31, -0.19, -0.07, 0.07], "900 K": [-0.53, -0.35, -0.17, 0.03]}, "conductivity_mass_in_electron_masses": {"300 K": [1.4, 1.4, 1.5, 1.9], "600 K": [2.0, 2.0, 2.1, 2.5], "900 K": [2.6, 2.6, 2.7, 3.0]}, "seebeck_mass_in_electron_masses": {"300 K": [2.8, 2.9, 3.0, 3.4], "600 K": [3.0, 3.0, 3.0, 2.9], "900 K": [2.7, 2.7, 2.7, 2.5]}, "highest_power_factor_over_relaxation_time_1e10_W_per_m_K2_s": {"300 K": 15, "600 K": 25, "900 K": 28}, "doping_at_that_power_factor_per_cm3": {"300 K": 4e+20, "600 K": 7e+20, "900 K": 8e+20}, "seebeck_coefficient_at_that_power_factor_microvolt_per_K": {"300 K": -145, "600 K": -178, "900 K": -190}, "gap_of_these_bands_eV": 2.53}, "structure": {"cell": {"a": 7.625, "b": 9.831, "c": 10.536}, "sites": [["Li", "4a", 0.0703, 0.0255, 0.0147], ["Li", "4a", 0.0977, 0.801, 0.8093], ["Li", "4a", 0.1508, 0.6929, 0.3161], ["P", "4a", 0.0334, 0.9298, 0.2343], ["P", "4a", 0.0339, 0.9436, 0.566], ["P", "4a", 0.0945, 0.6334, 0.0048], ["P", "4a", 0.1265, 0.2816, 0.0046], ["P", "4a", 0.1366, 0.0483, 0.3882], ["P", "4a", 0.1841, 0.4287, 0.6178], ["P", "4a", 0.218, 0.3747, 0.1805]], "relaxed_in": "r²SCAN", "starting_structure": "a calculated one from the Materials Project"}, "ground_state": {"method": "r²SCAN", "program": "dft", "energy_above_hull_meV_per_atom": 3, "magnetic_order": "none"}, "notes_on_the_results": {"notes": ["The bands are r²SCAN's, corrected by a fit to HSE06's own levels at 35 k-points. Near the edges the fit misses a point that is left out of it by about 7 meV, on average.", "The bands have a gap of 2.53 eV, against a gap of 2.08 eV in r²SCAN with spin–orbit coupling.", "Within 0.3 eV of their bottom, the conduction bands have minima at a point near k = (0.38, 0, 0) (2 valleys), at the zone-boundary point k = (0.5, 0, 0) (one valley, in one spin–orbit branch, 0.05 eV higher), at the zone-boundary point k = (0, 0, 0.5) (one valley, 0.06 eV higher), at the zone-boundary point k = (0, 0, 0.5) (one valley, shared by 3 bands of one spin, 0.10 eV higher) and further off at other points. Here k is in the reciprocal axes of the conventional cell. Valleys with a barrier of under 15 meV between them count as one. Where the coupling parts the spins, a valley that is named for a point may lie beside it. Where two bands cross, the interpolation can make the crossing look like a valley.", "The sums count the calculated bands' states within 1.2 eV of the band edges, with BoltzTraP2's limit on the Fermi function's argument (fd._FD_XMAX) set to 60. For the second set, our script finds the mean squared velocity at each energy in bins of 0.005 meV, on up to eight randomly shifted k-meshes.", "BoltzTraP2 interpolated the bands from 337 k-points that symmetry leaves distinct, and misses further points near the edges by about 2 meV. The crystal's lattice planes lie up to 10.5 Å apart, so each k-point near a band edge was put on a line of 12 across the zone, at right angles to those planes. As a check, the sums were repeated with lines of half as many, and with a Fourier series that is smoother from one line to the next, each time with other random shifts. That changes the given tables of Seebeck coefficients and conductivities by 5% or less, with a coefficient's size taken as at least 86 μV/K and at most 500."]}, "run_times": {"this_property": ["r²SCAN+SOC single point with band energies, 6 runs (40 atoms, 3×3×3 k-mesh): from 24 s (bands at 13 k-points) to 3.2 min (bands at 44 k-points) on 16 vCPUs, summing to 8.7 min.", "Gaussian-process model of a hybrid's correction to the bands, 3 runs: 1 s each on 4 vCPUs (AMD EPYC), summing to 3 s.", "HSE06+SOC single point with band energies, 4 runs (40 atoms, 8 k-points, light settings): from 3.9 min (bands at 6 k-points) to 8.5 min (bands at 9 k-points) on 32 vCPUs (Intel Xeon), summing to 26 min.", "r²SCAN+SOC single point with band energies, 3 runs (40 atoms, 3×3×3 k-mesh, bands at 74 k-points): 5.8 to 8.1 min each on 16 vCPUs (Intel Xeon), summing to 21 min.", "BoltzTraP2, band interpolation and Boltzmann transport, 3 runs (40 atoms, 56 bands): from 17 s to 27 s (both of those: 337 irreducible k-points) on 4 vCPUs (AMD EPYC), summing to 69 s.", "BoltzTraP2, band interpolation and search for valleys (40 atoms, 56 bands, 121 irreducible k-points): 3 s on 4 vCPUs (AMD EPYC).", "Together these used 22 vCPU-hours."]}}